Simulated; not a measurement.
{"subject": "MgZnO₂ with F on 6.25% of the O sites (2.6×10²¹ cm⁻³)", "series": ["Dopants on 6.25% of the O sites of MgZnO₂ (2.6×10²¹ cm⁻³)", "F on O in MgZnO₂"], "host": {"name": "MgZnO₂", "space_group": "Pmc2_1", "conventional_vectors_ang": {"a": [-3.265, 0.0, 0.0], "b": [0.0, 5.614, 0.0], "c": [0.0, 0.0, -5.153]}, "about": "Its lattice was relaxed beforehand in our DFT code, with r²SCAN. It's an ordered model of an alloy whose real crystals are usually disordered.", "conduction_edge_at": "Γ", "valence_edge_at": "Γ"}, "cell": {"about": "One neutral dopant in a periodic cell with the undoped lattice, so the dopants form an ordered array, all of them substitutional, with no pairs, clusters or compensating defects. It doesn't show whether so much can be dissolved, or how much of it would be active in a real sample. In particular, one neutral dopant can't form a negative DX centre by taking another's electron.", "formula": "Mg8Zn8O15F", "nearest_dopants_apart_ang": 7.6, "vectors_ang": [[0.0, -5.614, 5.153], [0.0, 5.614, 5.153], [-6.529, 0.0, -5.153]]}, "structure": {"method": "r²SCAN in VASP 6.6.1 (our patched build), on a k-mesh of 4×4×4, shifted off Γ, with our own optimiser. PBEsol first relaxed 12 starts with no symmetry in a cell of 64 atoms: the dopant on each of the 2 distinct sites, and on the best one or two, with its neighbours moved out or in, with a bond broken in either of two ways, and shaken. r²SCAN then relaxed the lowest few there, each with the symmetry that it nearly had, and the best once more with no symmetry and a bond stretched. The lowest, and up to three others that might be lower at this concentration, were then relaxed in this cell. A form with less symmetry is taken only if it's lower by about 0.03 eV. In r²SCAN, a dopant whose valence differs from the replaced atom's began with a moment, and unless one is given lost it, or was lower without it. A hybrid's own relaxation, which wasn't run, might trap a carrier that this leaves free.", "site": "O 2a, beside 2 Mg and 2 Zn", "point_group": "m", "keeps_the_site's_symmetry": true, "dopant's_move_ang": 0.14, "bonds_ang": ["Mg 1.993", "Mg 2.000", "Zn 2.278", "Zn 2.278"], "the_replaced_atom's_bonds_ang": ["Mg 1.967", "Mg 1.973", "Zn 1.983", "Zn 1.983"], "atoms_near_the_dopant_ang": ["F 0.000 0.000 0.000", "Mg 0.000 -1.859 -0.717", "Mg 0.000 0.141 1.995", "Zn 1.807 1.159 -0.764", "Zn -1.807 1.159 -0.764", "O 0.000 -1.736 2.479", "O 1.639 1.051 2.459", "O -1.639 1.051 2.459", "O 1.643 -2.674 -0.113", "O -1.643 -2.674 -0.113", "O 0.000 -1.711 -2.653", "O -3.265 0.096 -0.082", "O 3.265 0.097 -0.082", "Mg 0.000 0.137 -3.304", "O 1.624 1.034 -2.691", "O -1.624 1.034 -2.691", "O 1.630 2.953 -0.099", "O -1.630 2.953 -0.099", "Zn 1.636 -2.679 1.875", "Zn -1.636 -2.679 1.875", "Mg 3.262 0.131 1.880", "Mg -3.262 0.131 1.880", "Mg 3.263 -1.757 -0.698", "Mg -3.263 -1.757 -0.698"], "other_forms": [{"energy_over_it_eV": 0.03, "site": "O 2b, beside 2 Mg and 2 Zn", "point_group": "m", "keeps_the_site's_symmetry": true, "dopant's_move_ang": 0.1, "bonds_ang": ["Mg 1.980", "Mg 1.980", "Zn 2.254", "Zn 2.317"]}], "notes": ["Another site or form lies close, and the other methods might prefer it."]}, "lattice_strain": {"method": "r²SCAN in VASP 6.6.1 (our patched build): the doped cell's stress, less the undoped cell's and corrected for the plane waves' cutoff and the forces left on its atoms, over the host's stiffness. This is the strain that would free the cell, to first order, averaged over the dopant's orientations. It includes the free carriers' own effect. The bands below are at the undoped lattice, and the gap's further change is the undoped host's under this strain, in r²SCAN.", "known_error": "Against measured lattices, for 17 dopants in Si, Ge, diamond, GaAs, GaSb and two oxides, the median error in the strain over the dopants' density was 0.25 Å³, or 9%, with every sign right, which passed our check. In those oxides, Nb's in SrTiO₃ was 1% too large, and Sn's in In₂O₃ 37% too small. It has no layered host.", "mean_linear_strain_percent": 0.683, "by_axis_percent": {"along a": 0.532, "along b": 0.709, "along c": 0.809}, "linear_strain_over_the_dopants'_density_ang3": 2.58, "gap's_further_change_eV": -0.069}, "bands": {"method": "Each method is a self-consistent run in VASP 6.6.1 (our patched build) on the structure above, with a Gaussian smearing of 0.08 eV and no spin–orbit coupling. Our own script unfolds its orbitals by projecting them on the host's Bloch states. A doped cell's band edge is where most of the weight of the host's edge state has gone, so the dopant's own states may lie in the gap beyond it. Where the dopant splits degenerate states, an edge or valley is the mean of those that fold onto one k-point of the cell. Changes are from the same cell with no dopant, and an edge's own shift is against the mean potential at the cores of the host's atoms beyond the dopant's neighbours. A share on an atom is that of the weight within all the atoms' spheres. Carriers count as free where over half of their orbital (or 35%, if that gives a whole number of them) lies on the host's few states nearest the edge, or nearly all on its nearest dozen, and the edge itself holds some. Two filled orbitals that share one such state evenly count as one. The plane waves reach 430 eV, with the PAW files F, Mg_GW, O_GW and Zn_GW. The undoped host's Fermi surface for that many carriers comes from fine k-meshes of its primitive cell, in the same method, at 0 K, and gives the rigid bands' values. The unfolded band's shift and slope at one pair of k-points then give the values with the dopant, and those with the same carriers in a uniform background in its place. Those points lie away from the array's Bragg planes, on HSE06's surface for the nearest of 0.5, 1, 2 or 3 carriers in the cell. An ordered array also slows an orbital just by mixing in the host's states that it folds nearby, as a random alloy wouldn't. So the slope is divided by that which the same mixture of up to 14 of the nearest would have in the rigid bands. The Fermi level and the edges keep the array's repulsion between those states, except among nearly level ones, whose mean is taken. The optical mass is ne²/ε₀ωp², with ωp unscreened, so a measured plasma edge lies lower by about √ε∞. It has no enhancement by phonons. None of these functionals has the carriers' dynamical screening, which narrows a real doped crystal's gap, and only the hybrid has part of their exchange. The absorption edge is the lowest vertical transition that the carriers don't block, whether or not it's allowed, with no excitons or band tails. The band that holds no carriers is taken to shift as its edge does. The array folds host states near the conduction edge onto each other, and the dopant's self-consistent potential mixes them. The scattering potential is the root-mean-square matrix element between those that first become nearly level, about 1.88 eV from the edge and 0.96 Å⁻¹ apart, times the cell's volume. Where a second band is nearly level at the same wavevector, the mean includes the element with it too, which may be zero by symmetry. In the Born approximation the rate of scattering between them goes as its square. It isn't a mobility, and says nothing of scattering between other states. It's left out where the dopant mixes them strongly with further levels.", "known_error": "The masses missed our check against measured plasma energies: for 10 pairs of host and dopant, HSE06's median error was 32%, and the meta-GGAs' 19 to 34%. In HSE06, Mo in In₂O₃ got no mass, and counts as a miss. P in Ge was within 1%, Sn in In₂O₃ about 10% too light, C in GaAs 45% too heavy, and Nb in SrTiO₃ 65% too light. Two labs' masses for Al in ZnO themselves differ by a factor of 1.8. The rise of the absorption edge, or of the Fermi level over the valence edge, missed our check: for 10 donors in oxides and GaN, HSE06's was always above the measured one, by a median of 0.24 eV, or 82%, and the meta-GGAs' by 0.23 to 0.29 eV. It had the right order in 39 of the 41 pairs of one lab's samples that differ by over 0.05 eV. The gap's narrowing by carriers missed our check: for Si in β-Ga₂O₃ and Zn in GaAs, HSE06 gave only about 12% of that inferred from measurements, and the meta-GGAs about 5%. In our tests on F in ZnO and Al in Si, a cutoff of 620 eV with finer grids moved the meta-GGAs' change of gap, Fermi level and mass by at most 1%. For Al in 54 atoms of Si, a finer k-mesh moved HSE06's by 3%, 1% and under 1%. The array's shape matters. For 147 dopants in two shapes of cell, scaled to one concentration, r²SCAN's change of gap differed by a median of 0.012 eV (28% of it), and for one in ten by over 0.04 eV, or more than its own size. Between two shapes of cell, for 120 donors and acceptors in r²SCAN, the dopant's effect on the Fermi level differed by a median of 0.006 eV (2% of its depth), and for one in ten by over 0.04 eV (9%). Its effect on the mass differed by under 4% of the mass for nine in ten.", "HSE06, a screened hybrid": {"k_mesh": "3×3×3, through Γ", "spin": "It was run without spin.", "outcome": "Each dopant gives 1 free electron to the host's conduction band, or 2.6×10²¹ cm⁻³.", "undoped_gap_eV": 3.845, "gap_change_eV": -0.342, "conduction_edge": {"shift_eV": -0.47, "weight_kept_percent": 98, "on_the_dopant_percent": 2.1}, "valence_edge": {"shift_eV": -0.128, "weight_kept_percent": 86, "on_the_dopant_percent": 0.1, "split_between": [{"shift_eV": -0.497, "weight_percent": 10}, {"shift_eV": -0.08, "weight_percent": 76}]}, "free_electrons": {"with_the_dopant": {"fermi_level_above_the_conduction_edge_eV": 1.644, "fermi_level_above_the_valence_edge_eV": 5.146, "absorption_edge's_rise_eV": 1.322, "optical_mass_in_electron_masses": 0.554, "unscreened_plasma_energy_eV": 2.57}, "undoped_in_a_uniform_background": {"gap_change_eV": -0.304, "fermi_level_above_the_conduction_edge_eV": 1.692, "absorption_edge's_rise_eV": 1.409, "optical_mass_in_electron_masses": 0.547, "unscreened_plasma_energy_eV": 2.58}, "undoped_with_rigid_bands": {"fermi_level_above_the_conduction_edge_eV": 1.589, "absorption_edge's_rise_eV": 1.609, "optical_mass_in_electron_masses": 0.575, "optical_mass_by_axis": {"along a": 0.566, "along b": 0.584, "along c": 0.574}, "unscreened_plasma_energy_eV": 2.52, "states_at_the_fermi_level_per_eV_cm3": 3.3e+21}}, "band_at_the_fermi_surface": {"slope_over_the_undoped_band's": 1.04, "with_only_the_seven_nearest_put_down_to_the_array": 1.04, "with_the_array's_own_slowing": 1.01, "weight_kept_percent": 95, "on_the_dopant_percent": 2.7, "mostly_in_its_shell": "s", "on_the_replaced_atom_when_undoped_percent": 3.6}, "scattering_potential_for_electrons_eV_ang3": 27.0}, "r²SCAN, a meta-GGA": {"k_mesh": "6×6×6, shifted off Γ", "spin": "It was run without spin.", "outcome": "Each dopant gives 1 free electron to the host's conduction band, or 2.6×10²¹ cm⁻³.", "undoped_gap_eV": 2.657, "gap_change_eV": -0.116, "conduction_edge": {"shift_eV": -0.233, "weight_kept_percent": 98, "on_the_dopant_percent": 2.0}, "valence_edge": {"shift_eV": -0.117, "weight_kept_percent": 86, "on_the_dopant_percent": 0.1, "split_between": [{"shift_eV": -0.483, "weight_percent": 9}, {"shift_eV": -0.073, "weight_percent": 77}]}, "free_electrons": {"with_the_dopant": {"fermi_level_above_the_conduction_edge_eV": 1.53, "fermi_level_above_the_valence_edge_eV": 4.071, "absorption_edge's_rise_eV": 1.431, "optical_mass_in_electron_masses": 0.607, "unscreened_plasma_energy_eV": 2.45}, "undoped_in_a_uniform_background": {"gap_change_eV": -0.062, "fermi_level_above_the_conduction_edge_eV": 1.576, "absorption_edge's_rise_eV": 1.53, "optical_mass_in_electron_masses": 0.599, "unscreened_plasma_energy_eV": 2.47}, "undoped_with_rigid_bands": {"fermi_level_above_the_conduction_edge_eV": 1.563, "absorption_edge's_rise_eV": 1.579, "optical_mass_in_electron_masses": 0.601, "optical_mass_by_axis": {"along a": 0.591, "along b": 0.612, "along c": 0.599}, "unscreened_plasma_energy_eV": 2.47, "states_at_the_fermi_level_per_eV_cm3": 3.4e+21}, "rigid_bands'_change_with_spin_orbit_coupling": {"fermi_level's_depth_eV": -0.001, "optical_mass_percent": 0}}, "band_at_the_fermi_surface": {"slope_over_the_undoped_band's": 0.99, "with_only_the_seven_nearest_put_down_to_the_array": 0.99, "with_the_array's_own_slowing": 0.96, "weight_kept_percent": 95, "on_the_dopant_percent": 2.6, "mostly_in_its_shell": "s", "on_the_replaced_atom_when_undoped_percent": 3.6}, "scattering_potential_for_electrons_eV_ang3": 23.0}, "TASK, a meta-GGA made for band gaps": {"k_mesh": "6×6×6, shifted off Γ", "spin": "It was run without spin.", "outcome": "Each dopant gives 1 free electron to the host's conduction band, or 2.6×10²¹ cm⁻³.", "undoped_gap_eV": 3.776, "gap_change_eV": -0.223, "conduction_edge": {"shift_eV": -0.336, "weight_kept_percent": 98, "on_the_dopant_percent": 2.0}, "valence_edge": {"shift_eV": -0.112, "weight_kept_percent": 85, "on_the_dopant_percent": 0.1, "split_between": [{"shift_eV": -0.493, "weight_percent": 8}, {"shift_eV": -0.071, "weight_percent": 77}]}, "free_electrons": {"with_the_dopant": {"fermi_level_above_the_conduction_edge_eV": 1.461, "fermi_level_above_the_valence_edge_eV": 5.014, "absorption_edge's_rise_eV": 1.252, "optical_mass_in_electron_masses": 0.603, "unscreened_plasma_energy_eV": 2.46}, "undoped_in_a_uniform_background": {"gap_change_eV": -0.184, "fermi_level_above_the_conduction_edge_eV": 1.511, "absorption_edge's_rise_eV": 1.34, "optical_mass_in_electron_masses": 0.593, "unscreened_plasma_energy_eV": 2.48}, "undoped_with_rigid_bands": {"fermi_level_above_the_conduction_edge_eV": 1.484, "absorption_edge's_rise_eV": 1.498, "optical_mass_in_electron_masses": 0.599, "optical_mass_by_axis": {"along a": 0.585, "along b": 0.621, "along c": 0.593}, "unscreened_plasma_energy_eV": 2.47, "states_at_the_fermi_level_per_eV_cm3": 3.4e+21}}, "band_at_the_fermi_surface": {"slope_over_the_undoped_band's": 0.99, "with_only_the_seven_nearest_put_down_to_the_array": 0.99, "with_the_array's_own_slowing": 0.96, "weight_kept_percent": 95, "on_the_dopant_percent": 2.6, "mostly_in_its_shell": "s", "on_the_replaced_atom_when_undoped_percent": 3.5}, "scattering_potential_for_electrons_eV_ang3": 24.0}, "LAK, a meta-GGA made for gaps and bonding": {"k_mesh": "6×6×6, shifted off Γ", "spin": "It was run without spin.", "outcome": "Each dopant gives 1 free electron to the host's conduction band, or 2.6×10²¹ cm⁻³.", "undoped_gap_eV": 2.852, "gap_change_eV": -0.112, "conduction_edge": {"shift_eV": -0.228, "weight_kept_percent": 97, "on_the_dopant_percent": 2.1}, "valence_edge": {"shift_eV": -0.116, "weight_kept_percent": 86, "on_the_dopant_percent": 0.1, "split_between": [{"shift_eV": -0.472, "weight_percent": 10}, {"shift_eV": -0.071, "weight_percent": 76}]}, "free_electrons": {"with_the_dopant": {"fermi_level_above_the_conduction_edge_eV": 1.513, "fermi_level_above_the_valence_edge_eV": 4.253, "absorption_edge's_rise_eV": 1.414, "optical_mass_in_electron_masses": 0.604, "unscreened_plasma_energy_eV": 2.46}, "undoped_in_a_uniform_background": {"gap_change_eV": -0.029, "fermi_level_above_the_conduction_edge_eV": 1.561, "absorption_edge's_rise_eV": 1.545, "optical_mass_in_electron_masses": 0.595, "unscreened_plasma_energy_eV": 2.48}, "undoped_with_rigid_bands": {"fermi_level_above_the_conduction_edge_eV": 1.553, "absorption_edge's_rise_eV": 1.566, "optical_mass_in_electron_masses": 0.596, "optical_mass_by_axis": {"along a": 0.587, "along b": 0.606, "along c": 0.595}, "unscreened_plasma_energy_eV": 2.47, "states_at_the_fermi_level_per_eV_cm3": 3.4e+21}}, "band_at_the_fermi_surface": {"slope_over_the_undoped_band's": 0.99, "with_only_the_seven_nearest_put_down_to_the_array": 0.98, "with_the_array's_own_slowing": 0.95, "weight_kept_percent": 94, "on_the_dopant_percent": 2.8, "mostly_in_its_shell": "s", "on_the_replaced_atom_when_undoped_percent": 3.5}, "scattering_potential_for_electrons_eV_ang3": 29.0}, "agreement": "The methods agree on the number of free carriers. At the undoped lattice the gap narrows in HSE06, r²SCAN, TASK and LAK. Against the rigid bands', the optical mass changes by no more than 8% in HSE06, r²SCAN, TASK and LAK."}, "run_times": ["PBEsol relaxation of a doped cell in VASP, 12 runs (64 atoms): 359 to 808 s each on 8 vCPUs (AMD EPYC, Intel Xeon).", "r²SCAN relaxation of a doped cell in VASP, 3 runs (64 atoms): 1,457 to 2,069 s each on 32 vCPUs (AMD EPYC, Intel Xeon).", "r²SCAN relaxation of a doped cell in VASP, 2 runs (32 atoms): 538 to 767 s each on 16 vCPUs (AMD EPYC, Intel Xeon).", "r²SCAN bands of the doped cell in VASP (32 atoms): 452 s on 32 vCPUs (AMD EPYC).", "r²SCAN stress of the doped cell in VASP (32 atoms): 542 s on 32 vCPUs (Intel Xeon).", "r²SCAN stress of the undoped cell in VASP (32 atoms): 444 s on 32 vCPUs (AMD EPYC).", "r²SCAN bands of the undoped cell in VASP (32 atoms): 404 s on 32 vCPUs (AMD EPYC).", "r²SCAN bands of the undoped cell with carriers in a uniform background in VASP (32 atoms): 374 s on 32 vCPUs (Intel Xeon).", "TASK bands of the doped cell in VASP (32 atoms): 631 s on 32 vCPUs (AMD EPYC).", "TASK bands of the undoped cell in VASP (32 atoms): 360 s on 32 vCPUs (AMD EPYC).", "TASK bands of the undoped cell with carriers in a uniform background in VASP (32 atoms): 343 s on 32 vCPUs (AMD EPYC).", "LAK bands of the doped cell in VASP (32 atoms): 325 s on 32 vCPUs (AMD EPYC).", "LAK bands of the undoped cell in VASP (32 atoms): 574 s on 32 vCPUs (Intel Xeon).", "LAK bands of the undoped cell with carriers in a uniform background in VASP (32 atoms): 384 s on 32 vCPUs (AMD EPYC).", "HSE06 bands of the doped cell in VASP (32 atoms): 2,138 s on 32 vCPUs (AMD EPYC).", "HSE06 bands of the undoped cell in VASP (32 atoms): 1,768 s on 32 vCPUs (Intel Xeon).", "HSE06 bands of the undoped cell with carriers in a uniform background in VASP (32 atoms): 2,366 s on 32 vCPUs (AMD EPYC)."]}